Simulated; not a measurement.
{"formula": "Ba3Fe2O7", "space_group": "I4/mmm", "property": "band gap", "method": {"name": "HSE06, without phonons or spin–orbit coupling", "program": "dft", "known_error": "In our tests HSE06 and r²SCAN disagreed on which magnets are half-metals, as on Co₂MnSi and Co₂FeSi, and we have no test of one spin's gap against measurement."}, "notes": ["HSE06 exaggerates a metal's splitting of the spins, and can make a half-metal of one that really has no such gap, or no moments.", "The calculation keeps the crystal's symmetry, so it could miss a gap that needs orbitals or charges to order, or atoms to pair.", "The remaining notes are on the crystal's structure and ground state.", "r²SCAN+U can choose the wrong magnetic order, or give one to a crystal that really has none."], "caution": "The crystal's structure or ground state is in some doubt; see the notes after the results.", "values": {"band_gap_eV": 0.0, "gap_of_one_spin_eV": 2.24, "sizes_of_the_largest_moments_within_atomic_spheres_μB": {"Fe": 3.56}}, "structure": {"cell": {"a": 3.986, "c": 21.065}, "sites": [["Ba", "2a", 0, 0, 0], ["Ba", "4e", 0, 0, 0.1824], ["Fe", "4e", 0, 0, 0.4056], ["O", "2b", 0, 0, 0.5], ["O", "4e", 0, 0, 0.3144], ["O", "8g", 0, 0.5, 0.0944]], "relaxed_in": "r²SCAN+U (U = 2.5 eV on Fe)", "starting_structure": "a calculated one from the Alexandria database"}, "ground_state": {"method": "r²SCAN+U", "program": "dft", "energy_above_hull_meV_per_atom": 19, "band_gap_eV": 0.0, "magnetic_order": "ferromagnetic", "kind_of_order_is_decided_in_this_method": false}, "notes_on_the_results": {"notes": ["It is a half-metal in HSE06: the minority spin has a gap of 2.24 eV, with the Fermi level about 0.9 eV above the gap's lower edge.", "In r²SCAN+U it is a half-metal too.", "The remaining notes are on the crystal's structure and ground state.", "The magnetic order is undecided, since the lowest states are too close to rank with confidence.", "The Fe ions lie on a symmetry axis and, by a rough count from the net moment, may have their d level partly filled, and no run started from a Jahn–Teller distortion that alternates from ion to ion. So r²SCAN+U could have missed a gap that needs such a distortion, or an order of the orbitals or charges.", "The crystal comes out as a metal with its U, which suits insulators: a U favours moments, and an order of charges or orbitals that would open a gap can be missed."]}, "run_times": {"this_property": ["HSE06 single point with band energies, 2 runs (12 atoms, 147 k-points, bands at 8 k-points, spin-polarised): 61 to 75 s each on 16 vCPUs (AMD EPYC).", "PBEsol+U single point, 2 runs (12 atoms, 25 k-points, spin-polarised): 7 s each on 4 vCPUs (AMD EPYC).", "PBEsol+U search for the lowest filling of the orbitals (12 atoms, 25 k-points, spin-polarised, light settings): 5 s on 4 vCPUs (AMD EPYC).", "Together these used 38 vCPU-minutes."]}}